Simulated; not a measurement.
{"reaction": "[Ni(H₂O)₆]²⁺ + C₃H₅NO₂S²⁻ ⇌ [Ni(C₃H₅NO₂S)(H₂O)₃] + 3 H₂O", "what": "Binding of C₃H₅NO₂S²⁻, to give Ni(II) with 1 × L-cysteinate, at a net charge of 0", "ligand": {"name": "L-cysteinate", "as_a_neutral_molecule": "C₃H₇NO₂S", "SMILES_without_its_movable_protons,_and_with_its_donors_numbered": "[NH2:1][C@@H](C[S-:4])C([O-:2])=[O:3]"}, "about": "An equilibrium in water at 25 °C and infinite dilution, of the sort that decides what wet etches, cleans and polishes dissolve and keep in solution. A complex here has one central atom, and is given in its lowest form found, with whatever number of bound waters that has. Ions and ligands are crossed to fill series, so many of these species would really precipitate, polymerise or react further, or form too slowly to be seen, and none of that is considered.", "series": ["Binding of C₃H₅NO₂S²⁻, to give M(II) with 1 × L-cysteinate, at a net charge of 0", "Binding of L, with a charge of −2, to give Ni(II) with 1 × L, at a net charge of 0", "Binding of C₃H₅NO₂S²⁻, to give Ni(II) with n × L-cysteinate, at a net charge of +2 − 2n"], "method": {"solvent": "There are two models of the water, both inside a continuum. The fuller one gives each solute 12 explicit outer waters, beyond any that are bound to its centre. The other has no outer waters. The continuum has no hydrogen bonds, and hydrates small or highly charged ions too weakly, so without outer waters a reaction that neutralises charge is often too favourable by many powers of ten.", "structures": "The learned potential OrbMol-v2, with a cheap continuum and corrections from DFT, searched the number of bound waters, the donors, the protons' places, the shape and the conformation. The lowest forms were then relaxed in B3LYP-D4 by PySCF, in C-PCM water with SMD's radii, with def2-SVP on H to F, def2-TZVP on heavier atoms (less the main groups' f functions), and diffuse functions on N, chalcogens and halogens. They were ranked by their free energy in ωB97M-V, the main method, less 8 kJ/mol for each bound water, which is our estimate of its gain from outer waters. The lowest was given outer waters, as were any close second and any likely form with one or two more bound waters, which may last only among outer ones. The lowest of those was then taken, by that method and the potential's vibrations, or by DFT's own where those were in doubt. It's used in every method. The model with no outer waters uses the form from which that cluster was begun, which needn't be its own lowest. Except under its clusters, a species is described below as it is with no outer waters.", "outer_waters": "The learned potential searched about 250 arrangements of the outer waters on that form, and B3LYP-D4 relaxed the whole of the likeliest cluster in which the solute keeps its protons and ligands. Its vibrations are from one-sided differences of DFT's forces, less the potential's estimate of their anharmonic error. A solute X has the chemical potential of X(H₂O)₁₂, less that of (H₂O)₁₂ at a twelfth of the liquid's concentration. One minimum so stands for the liquid's many arrangements. Bound waters may come off as it relaxes, which leaves more than 12 outer ones, and those further ones are subtracted at water's own chemical potential. The solute's conformation isn't searched again among the waters, so it may keep an inner hydrogen bond that they would really open. A free ligand, or an ion with only water's ligands, usually has the mean of two or three independent searches. Any CCSD(T) value with outer waters is ωB97M-V's, plus what CCSD(T) changes in the reaction without them, in which each proton is for this counted as H₃O⁺ less H₂O. There is none if a species has another form among the waters.", "free_energies": "All methods share the terms for nuclear motion: a rigid rotor with B3LYP-D4's unscaled harmonic vibrations, from differences of its forces, with Grimme's free-rotor entropy for modes under about 100 cm⁻¹. Small imaginary wavenumbers, which waters' nearly free turns often give, count as real. The terms include the spin's multiplicity and the symmetry number, which for a complex and its clusters is that of its donors on the nearest ideal polyhedron, halved if it's chiral and its ligand isn't. A linear complex has the whole molecule's, if that is larger. Other forms, conformers and orbital degeneracy aren't counted. Solutes are at 1 mol/L, and water is the pure liquid.", "energies": "Final energies are single points by PySCF, in the def2-TZVPD basis with density fitting, in SMD's continuum of water at 25 °C, with SMD18's radii for Br and I and at least 2 Å for each metal. Elements past Kr have def2's scalar-relativistic core potentials, and there is no other relativity, no spin–orbit coupling and no counterpoise correction. The second continuum is C-PCM, with 1.2 times the van der Waals radii (1.32 Å for H, and at least 2.4 Å for metals) and no surface tensions. The values in a vacuum are on the same structures. There most ions with two or more negative charges don't bind their last electrons, which only the basis holds in. Open shells are unrestricted. Several fillings of the centre's open shell were tried where its levels lie close. ", "water": "With outer waters, a water molecule's chemical potential is the step from (H₂O)₁₂ to (H₂O)₁₃, by the means of about 16 searches of each. Without them, it's that of one molecule in the continuum, at 55.34 mol/L.", "properties": "Charges, spins and Wiberg's bond orders are of ωB97M-V's orbitals in SMD, in intrinsic atomic orbitals that are built on the free atoms' Hartree–Fock orbitals. The frontier levels are that calculation's too, where the lowest empty one is often a diffuse state, and the dipole is about the centre of mass.", "tests": "Of 464 species that were searched again with twice the starts, 13 came out over 14 kJ/mol lower with outer waters, which is 2.5 powers of ten in a constant, and 13 as much higher. The largest fall was 25 kJ/mol. Of 925 searches of outer waters on ions that had several, 1 ended over 25 kJ/mol above their middle one, or the lower of two. Such a stray is left out, but wouldn't be noticed in a complex with a ligand, which nearly always has only one. In 189 reactions with no outer waters, ωB97M-V/def2-QZVPPD was 2.9 kJ/mol from the main method on average (4.2% of their free energies' mean size). In 189 reactions with no outer waters, ωB97M-V by Psi4 was 0.9 kJ/mol from the main method on average (1.3% of their free energies' mean size).", "runs": "The runs below include those on rival forms, whose warnings needn't apply to the forms that are used."}, "results": [{"model": "with 12 outer waters", "equation": "[Ni(H₂O)₆]²⁺ + C₃H₅NO₂S²⁻ ⇌ [Ni(C₃H₅NO₂S)(H₂O)₃] + 3 H₂O", "known_error": "Against 553 binding constants that were measured, or follow from measured constants, ωB97M-V's values with 12 outer waters were 2.5 powers of ten off on average (50% of their mean size), with a mean error of +1.8. The other methods' average misses were: PBE0-D3(BJ) 3.3, r²SCAN-D4 2.9, CCSD(T) 2.5 (on 131). Between like-charged cases that differ only in the ion or the ligand, the 2741 changes were off by 67% of their measured mean size, and 92% of the 1754 of a power of ten or more had the right sign. Within one oxidation state, the 2708 changes were off by 67% of their measured mean size, and 92% of the 1736 of a power of ten or more had the right sign. The check of ωB97M-V, whose marks were 2 powers of ten, 50% and 85%, was missed. For the 172 with a ligand that we class, like this one, as binding by two donors, the mean error was +2.3, with a standard deviation of 1.8. For the 77 with this case's charges, the mean error was +2.1, with a standard deviation of 2.1. For the 43 with this ion, the mean error was +3.4, with a standard deviation of 2.5. For the 2 with this ligand, the mean error was +4.0.", "scatter": "Independent searches of one solute's outer waters scatter by about 6 kJ/mol, which here is a standard deviation of about 1.3 in the value.", "log₁₀ K of binding": {"ωB97M-V": 14.8, "PBE0-D3(BJ)": 17.5, "r²SCAN-D4": 16.7}, "agreement": "The 3 methods agree in sign, and span 2.7, or 18% of ωB97M-V's value. They share the structures and the model of the water, whose errors aren't in that spread."}, {"model": "with no outer waters", "equation": "[Ni(H₂O)₆]²⁺ + C₃H₅NO₂S²⁻ ⇌ [Ni(C₃H₅NO₂S)(H₂O)₃] + 3 H₂O", "known_error": "Against 553 binding constants that were measured, or follow from measured constants, ωB97M-V's values with no outer waters were 9.3 powers of ten off on average (185% of their mean size), with a mean error of +9.3. The other methods' average misses were: PBE0-D3(BJ) 10.0, r²SCAN-D4 10.1, LC-ωPBE-D3(BJ) 10.4, CCSD(T) 9.1 (on 188). Between like-charged cases that differ only in the ion or the ligand, the 2741 changes were off by 121% of their measured mean size, and 93% of the 1754 of a power of ten or more had the right sign. Within one oxidation state, the 2708 changes were off by 120% of their measured mean size, and 93% of the 1736 of a power of ten or more had the right sign. The check of ωB97M-V, whose marks were 2 powers of ten, 50% and 85%, was missed. For the 172 with a ligand that we class, like this one, as binding by two donors, the mean error was +9.8, with a standard deviation of 4.6. For the 77 with this case's charges, the mean error was +10.2, with a standard deviation of 3.4. For the 43 with this ion, the mean error was +9.3, with a standard deviation of 5.4. For the 2 with this ligand, the mean error was +17.9.", "log₁₀ K of binding": {"ωB97M-V": 28.1, "PBE0-D3(BJ)": 30.0, "r²SCAN-D4": 29.9, "LC-ωPBE-D3(BJ)": 32.4}, "agreement": "The 4 methods agree in sign, and span 4.3, or 15% of ωB97M-V's value. They share the structures and the model of the water, whose errors aren't in that spread.", "in_another_continuum": {"ωB97M-V in C-PCM": 31.6}}], "free_energy's_parts_kJ_per_mol": {"ωB97M-V energy in a vacuum": -1546.9, "ωB97M-V SMD solvation": 1427.7, "B3LYP-D4 nuclear motion, with spin and symmetry": -41.3, "total with no outer waters": -160.5, "ωB97M-V change to the model with outer waters": 75.8, "total with 12 outer waters": -84.7}, "species": [{"species": "[Ni(H₂O)₆]²⁺", "spin": "triplet", "spins_tried": ["triplet"], "ωB97M-V_⟨S²⟩": 2.003, "coordination_number": 6, "shape": "octahedral", "bonds_to_the_centre": [{"donor": "H₂O", "B3LYP-D4_lengths_Å": [2.083, 2.084, 2.085, 2.086, 2.086, 2.088], "ωB97M-V_bond_orders": [0.17, 0.17, 0.17, 0.17, 0.17, 0.16]}], "ωB97M-V_charges_e": {"Ni": 1.42, "H₂O, on average": 0.1}, "ωB97M-V_spin_on_the_centre": 1.78, "most_positive_proton": {"on": "O", "ωB97M-V_charge_e": 0.436, "B3LYP-D4_bond_length_Å": 0.972}, "ωB97M-V_levels_eV": {"highest filled": -11.33, "lowest empty": 0.349}, "ωB97M-V_dipole_D": 3.65, "ωB97M-V_SMD_solvation_energy_kJ_per_mol": -916.6, "B3LYP-D4_zero_point_energy_kJ_per_mol": 390.5, "B3LYP-D4_symmetric_stretch_of_the_bonds_to_the_centre_cm⁻¹": 361, "symmetry_number": 24, "searched": {"relaxations by the learned potential": 264, "constitutions ranked by DFT": 7, "forms that DFT began to relax": 5}, "its_clusters_with_outer_waters": [{"hydrogen_bonds_given_to_the_outer_waters": 12, "hydrogen_bonds_taken_from_them": 6, "ωB97M-V_charge_on_them_e": 0.51, "B3LYP-D4_bonds_to_the_centre_Å": {"H₂O": [2.1, 2.103, 2.104, 2.112, 2.113, 2.114]}, "ωB97M-V_chemical_potential_less_that_with_no_outer_waters_kJ_per_mol": -19.2}, {"hydrogen_bonds_given_to_the_outer_waters": 12, "hydrogen_bonds_taken_from_them": 5, "ωB97M-V_charge_on_them_e": 0.55, "B3LYP-D4_bonds_to_the_centre_Å": {"H₂O": [2.098, 2.099, 2.101, 2.102, 2.119, 2.124]}, "ωB97M-V_chemical_potential_less_that_with_no_outer_waters_kJ_per_mol": -19.9}, {"hydrogen_bonds_given_to_the_outer_waters": 12, "hydrogen_bonds_taken_from_them": 5, "ωB97M-V_charge_on_them_e": 0.56, "B3LYP-D4_bonds_to_the_centre_Å": {"H₂O": [2.079, 2.094, 2.108, 2.108, 2.121, 2.14]}, "ωB97M-V_chemical_potential_less_that_with_no_outer_waters_kJ_per_mol": -19.3}]}, {"species": "C₃H₅NO₂S²⁻", "spin": "singlet", "most_positive_proton": {"on": "N", "ωB97M-V_charge_e": 0.281, "B3LYP-D4_bond_length_Å": 1.023}, "ωB97M-V_most_negative_donor's_charge_e": -0.82, "ωB97M-V_levels_eV": {"highest filled": -6.963, "lowest empty": 1.142}, "ωB97M-V_dipole_D": 2.19, "ωB97M-V_SMD_solvation_energy_kJ_per_mol": -797.3, "B3LYP-D4_zero_point_energy_kJ_per_mol": 223.6, "symmetry_number": 1, "searched": {"relaxations by the learned potential": 176, "constitutions ranked by DFT": 1, "forms that DFT began to relax": 3}, "its_clusters_with_outer_waters": [{"hydrogen_bonds_given_to_the_outer_waters": 0, "hydrogen_bonds_taken_from_them": 9, "ωB97M-V_charge_on_them_e": -0.79, "ωB97M-V_chemical_potential_less_that_with_no_outer_waters_kJ_per_mol": -64.3}, {"hydrogen_bonds_given_to_the_outer_waters": 0, "hydrogen_bonds_taken_from_them": 9, "ωB97M-V_charge_on_them_e": -0.76, "ωB97M-V_chemical_potential_less_that_with_no_outer_waters_kJ_per_mol": -60.7}, {"hydrogen_bonds_given_to_the_outer_waters": 0, "hydrogen_bonds_taken_from_them": 8, "ωB97M-V_charge_on_them_e": -0.76, "ωB97M-V_chemical_potential_less_that_with_no_outer_waters_kJ_per_mol": -59.5}]}, {"species": "[Ni(C₃H₅NO₂S)(H₂O)₃]", "spin": "triplet", "spins_tried": ["triplet", "singlet"], "ωB97M-V_⟨S²⟩": 2.005, "coordination_number": 6, "shape": "octahedral", "opposite_each_other": ["H₂O and amine N of C₃H₅NO₂S", "H₂O and carboxyl O of C₃H₅NO₂S", "H₂O and thiol S of C₃H₅NO₂S"], "bonds_to_the_centre": [{"donor": "amine N of C₃H₅NO₂S", "B3LYP-D4_lengths_Å": [2.084], "ωB97M-V_bond_orders": [0.22]}, {"donor": "carboxyl O of C₃H₅NO₂S", "B3LYP-D4_lengths_Å": [2.088], "ωB97M-V_bond_orders": [0.18]}, {"donor": "thiol S of C₃H₅NO₂S", "B3LYP-D4_lengths_Å": [2.403], "ωB97M-V_bond_orders": [0.35]}, {"donor": "H₂O", "B3LYP-D4_lengths_Å": [2.14, 2.147, 2.169], "ωB97M-V_bond_orders": [0.14, 0.14, 0.12]}], "ωB97M-V_charges_e": {"Ni": 1.28, "C₃H₅NO₂S": -1.5, "H₂O, on average": 0.07}, "ωB97M-V_spin_on_the_centre": 1.7, "most_positive_proton": {"on": "O", "ωB97M-V_charge_e": 0.429, "B3LYP-D4_bond_length_Å": 0.971}, "ωB97M-V_levels_eV": {"highest filled": -7.719, "lowest empty": 0.611}, "ωB97M-V_dipole_D": 16.55, "ωB97M-V_SMD_solvation_energy_kJ_per_mol": -193.8, "B3LYP-D4_zero_point_energy_kJ_per_mol": 426.8, "symmetry_number": 1, "searched": {"relaxations by the learned potential": 440, "constitutions ranked by DFT": 64, "forms that DFT began to relax": 18}, "other_forms": [{"form": "[Ni(C₃H₅NO₂S)(H₂O)₄]", "spin": "triplet", "shape": "octahedral", "donors": {"amine N of C₃H₅NO₂S": 1, "thiol S of C₃H₅NO₂S": 1, "H₂O": 4}, "free_energy_above_it_with_no_outer_waters_kJ_per_mol": {"ωB97M-V": 17.6, "PBE0-D3(BJ)": 14.4, "r²SCAN-D4": 14.1, "LC-ωPBE-D3(BJ)": 18.3}}, {"form": "[Ni(C₃H₅NO₂S)(H₂O)₂]", "spin": "triplet", "shape": "square pyramidal", "donors": {"amine N of C₃H₅NO₂S": 1, "thiol S of C₃H₅NO₂S": 1, "carboxyl O of C₃H₅NO₂S": 1, "H₂O": 2}, "free_energy_above_it_with_no_outer_waters_kJ_per_mol": {"ωB97M-V": 20.1, "PBE0-D3(BJ)": 14.1, "r²SCAN-D4": 19.2, "LC-ωPBE-D3(BJ)": 11.8}}], "B3LYP-D4_harmonic_wavenumbers_cm⁻¹": "24i 59 69 84 97 109 121 131 134 168 198 208 223 242 263 278 286 319 341 409 426 431 460 487 520 541 549 581 628 662 729 806 867 914 957 1024 1070 1143 1178 1260 1328 1338 1414 1438 1567 1582 1587 1593 1617 3043 3064 3106 3480 3554 3696 3749 3754 3802 3822 3828", "B3LYP-D4_atoms_Å": "Ni 0.000 0.000 0.000; N 0.047 1.710 -1.191; C -1.281 2.269 -0.875; C -2.355 1.360 -1.496; S -2.155 -0.401 -0.986; C -1.438 2.307 0.657; O -0.785 1.424 1.311; O -2.202 3.150 1.168; H 0.136 1.541 -2.195; H 0.790 2.361 -0.929; H -1.403 3.292 -1.266; H -2.278 1.442 -2.592; H -3.349 1.729 -1.205; O 2.005 0.349 0.749; O -0.118 -1.568 1.452; O 0.894 -1.392 -1.369; H 1.637 -1.015 -1.867; H 2.060 1.211 1.192; H -1.039 -1.696 1.732; H 0.171 -1.485 -2.016; H 0.153 -2.427 1.090; H 2.250 -0.295 1.433", "forms_compared_with_outer_waters": {"about": "Each is from its own search, and as DFT left it. Their free energies are by ωB97M-V and the learned potential's vibrations, and are unsure by about 10 kJ/mol. ", "forms": [{"form": "[Ni(C₃H₅NO₂S)(H₂O)₃]", "spin": "triplet", "shape": "octahedral", "donors": {"amine N of C₃H₅NO₂S": 1, "thiol S of C₃H₅NO₂S": 1, "carboxyl O of C₃H₅NO₂S": 1, "H₂O": 3}, "free_energy_kJ_per_mol": 0}, {"form": "[Ni(C₃H₅NO₂S)(H₂O)₄]", "spin": "triplet", "shape": "octahedral", "donors": {"amine N of C₃H₅NO₂S": 1, "thiol S of C₃H₅NO₂S": 1, "H₂O": 4}, "free_energy_kJ_per_mol": 13}]}, "its_clusters_with_outer_waters": [{"hydrogen_bonds_given_to_the_outer_waters": 8, "hydrogen_bonds_taken_from_them": 7, "ωB97M-V_charge_on_them_e": -0.04, "B3LYP-D4_bonds_to_the_centre_Å": {"amine N of C₃H₅NO₂S": [2.077], "carboxyl O of C₃H₅NO₂S": [2.156], "thiol S of C₃H₅NO₂S": [2.441], "H₂O": [2.097, 2.167, 2.174]}, "ωB97M-V_chemical_potential_less_that_with_no_outer_waters_kJ_per_mol": -32.3}], "the_first_cluster's_B3LYP-D4_atoms_Å": "Ni 0.000 0.000 0.000; N 0.196 1.653 -1.241; C -0.995 2.439 -0.893; C -2.248 1.703 -1.396; S -2.326 -0.015 -0.738; C -1.070 2.573 0.632; O -0.485 1.648 1.302; O -1.710 3.516 1.135; H 0.206 1.437 -2.245; H 1.051 2.182 -1.037; H -0.975 3.451 -1.332; H -2.219 1.676 -2.495; H -3.147 2.259 -1.096; O 2.085 0.083 0.613; O -0.295 -1.560 1.370; O 0.750 -1.450 -1.425; H 1.552 -1.028 -1.818; H 2.231 0.863 1.203; H -0.938 -1.427 2.110; H 0.112 -1.566 -2.169; H 0.541 -1.875 1.774; H 2.320 -0.719 1.135; O 0.275 0.796 -4.227; H -0.260 0.002 -4.007; H 1.190 0.478 -4.232; O 1.915 1.427 4.686; H 0.955 1.240 4.523; H 2.331 0.557 4.778; O 2.107 2.362 2.096; H 2.191 2.086 3.041; H 1.145 2.302 1.918; O 2.895 3.182 -0.509; H 3.357 2.415 -0.881; H 2.761 2.951 0.432; O -2.088 -1.184 3.384; H -2.850 -0.717 2.943; H -2.458 -1.955 3.839; O -3.902 0.294 2.059; H -3.443 0.275 1.183; H -3.676 1.168 2.458; O -3.101 2.650 3.350; H -2.386 2.195 3.839; H -2.615 3.059 2.594; O 3.036 -0.021 -1.944; H 3.858 -0.528 -2.026; H 2.902 0.102 -0.975; O 1.991 -3.719 -0.439; H 1.468 -2.980 -0.833; H 1.367 -4.456 -0.360; O 2.312 -2.327 1.863; H 2.314 -2.968 1.106; H 2.883 -2.695 2.553; O -0.718 1.158 3.995; H -1.132 0.269 3.990; H -0.627 1.372 3.034; O -1.229 -1.362 -3.304; H -1.795 -1.009 -2.563; H -1.734 -2.074 -3.726"}], "run_times": ["a search by a learned potential (OrbMol-v2, with a cheap continuum), with single points by B3LYP-D4 in C-PCM water in PySCF, 3 runs (3 to 19 atoms): 18 to 118 s each on 8 vCPUs (AMD EPYC, Intel Xeon).", "relaxation of the likeliest forms by B3LYP-D4 in C-PCM water, in PySCF, 2 runs (19 to 25 atoms): 481 to 1,111 s each on 8 vCPUs (AMD EPYC, Intel Xeon).", "a search by a learned potential (OrbMol-v2, with a cheap continuum), with single points and forces by B3LYP-D4 in C-PCM water in PySCF (19 atoms): 189 s on 8 vCPUs (AMD EPYC).", "relaxation of the likeliest forms by B3LYP-D4 in C-PCM water, in PySCF, 2 runs (3 to 12 atoms): 17 to 142 s each on 4 vCPUs (AMD EPYC).", "vibrations by B3LYP-D4 in C-PCM water, in PySCF, 2 runs (3 to 12 atoms): 5 to 234 s each on 4 vCPUs (AMD EPYC).", "def2-TZVPD single points in PySCF, in four functionals in SMD water, and in ωB97M-V also in C-PCM and a vacuum, 16 runs (3 to 25 atoms): 11 to 2,343 s each on 4 vCPUs (AMD EPYC).", "vibrations by B3LYP-D4 in C-PCM water, in PySCF, 4 runs (19 to 25 atoms): 258 to 1,058 s each on 16 vCPUs (AMD EPYC, Intel Xeon).", "a search of outer waters by a learned potential (OrbMol-v2, with a cheap continuum), 8 runs (48 to 61 atoms): 552 to 1,288 s each on 32 vCPUs (AMD EPYC, Intel Xeon).", "relaxation with outer waters by B3LYP-D4 in C-PCM water, in PySCF, 6 runs (48 to 55 atoms): 673 to 1,260 s each on 16 vCPUs (AMD EPYC, Intel Xeon).", "vibrations with outer waters by B3LYP-D4 in C-PCM water, in PySCF, 19 runs (48 to 58 atoms): 1,053 to 2,585 s each on 32 vCPUs (AMD EPYC, Intel Xeon).", "def2-TZVPD single points in PySCF, in three functionals in SMD water, 6 runs (48 to 55 atoms): 731 to 1,486 s each on 16 vCPUs (AMD EPYC, Intel Xeon).", "a search by a learned potential (OrbMol-v2, with a cheap continuum), with single points and forces by B3LYP-D4 in C-PCM water in PySCF, 2 runs (28 atoms): 1,149 to 1,154 s each on 16 vCPUs (AMD EPYC).", "relaxation of the likeliest forms by B3LYP-D4 in C-PCM water, in PySCF (28 atoms): 1,247 s on 16 vCPUs (AMD EPYC).", "relaxation with outer waters by B3LYP-D4 in C-PCM water, in PySCF, 2 runs (58 to 61 atoms): 1,396 to 1,807 s each on 32 vCPUs (AMD EPYC).", "def2-TZVPD single points in PySCF, in three functionals in SMD water, 2 runs (58 to 61 atoms): 1,412 to 1,466 s each on 32 vCPUs (AMD EPYC)."]}